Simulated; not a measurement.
{"formula": "TiCu4Zn", "space_group": "Pmmm", "property": "plasma frequency and Fermi velocity", "method": {"name": "r²SCAN", "program": "The DFT code and BoltzTraP2 26.3.1", "known_error": "In our tests on 28 metals, its plasma frequencies missed the measured ones by 13% in the median and were mostly too high, most of all in the magnets Fe and FeSn, at 1.7 and 2.6 times the measured."}, "notes": ["BoltzTraP2 interpolated the bands from 441 irreducible k-points. The sums over the Fermi surface are at 300 K, without spin–orbit coupling. The plasma frequency is Drude's, unscreened. All electrons are taken to have one mean free path λ, which isn't calculated. Correlations that make electrons heavier are left out."], "values": {"plasma_frequency_eV": 5.57, "rms_fermi_velocity_1e5_m_per_s": 5.66, "resistivity_times_mean_free_path_1e-16_ohm_m2": 9.34, "lowest_plasma_frequency_eV": 4.69, "highest_plasma_frequency_eV": 6.37, "resistivity_times_mean_free_path_along_best_axis_1e-16_ohm_m2": 6.91, "resistivity_times_mean_free_path_along_worst_axis_1e-16_ohm_m2": 12.7}, "structure": {"cell": {"a": 2.61, "b": 3.614, "c": 8.019}, "sites": [["Ti", "1a", 0, 0, 0], ["Cu", "2q", 0, 0, 0.3346], ["Cu", "2t", 0.5, 0.5, 0.1777], ["Zn", "1h", 0.5, 0.5, 0.5]], "relaxed_in": "r²SCAN", "starting_structure": "a calculated one from the Alexandria database"}, "ground_state": {"method": "r²SCAN", "program": "dft", "energy_above_hull_meV_per_atom": 59, "magnetic_order": "none"}, "notes_on_the_results": {"notes": ["The plasma frequency is 6.37 eV along a, 5.52 along b and 4.69 along c, with a root mean square of 5.57. On their own k-mesh, these sums have 0.47 states per eV and atom at the Fermi level.", "The resistivity times λ is 6.91 × 10⁻¹⁶ Ω m² along a, 10.2 along b and 12.7 along c, with a harmonic mean of 9.34."]}, "run_times": {"this_property": ["r²SCAN single point with band energies, 2 runs (6 atoms, 576 k-points): 19 s (bands at 175 k-points) and 31 s (bands at 320 k-points) on 4 vCPUs (AMD EPYC).", "r²SCAN single point with band energies (6 atoms, 576 k-points, bands at 441 k-points): 9 s on 16 vCPUs (AMD EPYC).", "BoltzTraP2, band interpolation and Boltzmann transport, 2 runs (6 atoms, 5 bands): 5 s (175 irreducible k-points) and 6 s (441 irreducible k-points) on 4 vCPUs (AMD EPYC).", "Together these used 6.5 vCPU-minutes."]}}